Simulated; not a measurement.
{"what": "The least recoil energy that knocks O off a surface, as in sputtering and in the ion step of plasma atomic layer etching", "surface": "bare Ru(0001), then modified (added O: 6 in the cell, or 7.9 per nm²)", "kick": "It's given to the O atom, along the outward normal.", "series": "Other records change the material, its ending, the modifier, its coverage, the kicked atoms or the angle.", "method": "Born–Oppenheimer molecular dynamics in plane-wave PAW DFT, with r²SCAN in VASP, a cutoff of 400 eV and no dipole correction. It has a shifted 2×2 mesh, Gaussian smearing of 0.2 eV, whose free energy it follows, and the PAW files O and Ru.", "search": "The kicked atoms are given one common velocity, and the rest start still, at 0 K. Velocity Verlet moves them on VASP's forces, with no thermostat and a time step that keeps each move under about 0.1 Å. As bonds stretch, the electrons are solved again from spin-polarised starts, and a lower state is taken. A trial near the threshold then goes back to about where that state became the lower. The energy that it still gains is added to the outward motion of the kicked atoms and their ligands. A trial ends once the leading atom has turned back, or has come clear, with whatever it carries, by 2.5 Å more than the covalent radii's sum and at least 4 Å, or by 0.8 Å less once it's over the whole slab and pulled by under 0.2 eV/Å. One that does neither in 1.6 ps or 700 steps, or that nears the slab's next image, counts as not leaving. One that is clear counts as leaving if it has energy to spare. That is its kinetic energy along the normal, less the binding that remains and the numerical drift of the total energy, of which a hot molecule, or one with atoms that weren't kicked, is charged only its rise's share. The binding comes from the slab and the fragment calculated apart, each neutral and as it stands. Kicks are tried until one that takes it off and one that doesn't lie within 6%. That assumes that a stronger kick never does less, which can fail where the atom runs into others or can take them with it. Where that seemed likely, a weaker kick was tried too.", "limits": "This is one site and one direction, and counts only the first flight. What leaves is taken to be neutral, and the electrons stay in their lowest state that was found. Their total spin is free to change, which a real flight may be too quick for, and would then cost more. There are no vibrations, which would spread the threshold, and no spin–orbit coupling, which would lower it for a heavy open-shell atom. It isn't the ion energy at which sputtering begins, since an ion passes on only part of its energy, and that has to be turned outwards.", "check_against_measurements": "Three thresholds in r²SCAN were checked against electron-beam damage. A threshold's largest part is the energy to free an atom, which was checked by 24 elements' cohesive energies, without zero-point or spin–orbit terms. In r²SCAN those are a mean of 0.36 eV (6%) off, and the differences between elements 0.51 eV (25%), of which 94% have the right sign. The three thresholds meet the marks that were set beforehand, but those differences miss theirs, of 20%, so a comparison between elemental solids is rough. Its bonds to other elements weren't checked.", "slab": "Ru₆₀O₆, over 76 Å². The slab was cut from the bulk crystal, with 5 atomic layers. The lowest 2 are held at the bulk's places. The modified layer is the lowest, in r²SCAN+rVV10 in our DFT code, of those that learned potentials proposed after 12,651 trial structures. A plasma leaves a layer that is less ordered, and often thicker. Its lattice is r²SCAN+rVV10's, from our DFT code. Its free atoms were relaxed in r²SCAN in VASP, to a largest force of 0.04 eV/Å.", "threshold_in_r²SCAN": {"eV": 5.65, "between_eV": [5.516, 5.819], "found": "where the spare energy vanishes, by interpolation", "the_O_leaves_just_above_it_as": "O", "ratio_to_the_frozen_removal_energy": 1.03}, "the_kicked_atoms": {"about": "In r²SCAN, before the kick. Bonds are judged by distance, up to 1.25 times the covalent radii's sum, but none is counted between a compound's cations, and only one for an H on a non-metal. Bader's charges scatter by about 0.1 e between like atoms.", "kicked_mass_Da": 16.0, "depth_of_the_O_under_the_highest_atom_Å": 0.0, "bonds_to_the_rest_Å": {"O–Ru": [1.98, 2.0, 2.0]}, "Bader_charges_e": {"the_kicked_O": -0.79, "mean_of_the_atoms_that_hold_it": {"Ru": 0.4}}}, "frozen_removal_energy": {"about": "The energy to take the kicked atoms far away with every atom frozen, theirs and the slab's, as single points on the r²SCAN structure. The slab and the free atoms are each neutral, and each the lowest that a few starting spins led to. The other methods start from r²SCAN's electronic states, and only rVV10 has long-range dispersion. Nothing relaxes, so it's more than a desorption energy.", "eV": {"r²SCAN": 5.48, "r²SCAN+rVV10": 5.62, "PBEsol": 6.22, "RPBE": 5.04}, "the_methods": "agree that it costs energy", "spread_eV": 1.18, "spread_%_of_r²SCAN's": 21.5, "moments_in_r²SCAN_μB": {"free O": 2, "the slab that is left": 0.04}}, "trials_in_r²SCAN": [{"kick_eV": 5.516, "outcome": "O comes clear, but would fall back", "after_fs": 95, "steps_calculated": 44, "highest_rise_Å": 2.42, "kinetic_energy_along_the_normal_eV": 0.03, "binding_that_remains_eV": 0.14, "spare_eV": -0.14, "gained_by_changes_of_spin_state_eV": 0.03, "drift_of_the_total_energy_%_of_the_kick": 0.7}, {"kick_eV": 5.819, "outcome": "O leaves", "after_fs": 71, "steps_calculated": 36, "highest_rise_Å": 2.61, "kinetic_energy_along_the_normal_eV": 0.34, "binding_that_remains_eV": 0.11, "spare_eV": 0.17, "gained_by_changes_of_spin_state_eV": 0.04, "drift_of_the_total_energy_%_of_the_kick": 1.0}, {"kick_eV": 7.976, "outcome": "O leaves", "after_fs": 40, "steps_calculated": 34, "highest_rise_Å": 2.67, "kinetic_energy_along_the_normal_eV": 2.53, "binding_that_remains_eV": 0.1, "spare_eV": 2.39, "gained_by_changes_of_spin_state_eV": 0.04, "drift_of_the_total_energy_%_of_the_kick": 0.6}], "the_slowest_flight_that_left": {"about": "In r²SCAN, after the kick of 5.819 eV. The rise, the kinetic energy and the pull are along the normal, for the centre of mass of the kicked atoms with any ligands that hung on them, less any that have broken away. Their moment is that within the PAW spheres, which hold only part of it.", "columns": ["fs", "rise_Å", "kinetic_energy_eV", "the_cell's_potential_energy_eV", "pull_back_eV_per_Å", "moment_μB"], "rows": [[6.74, 0.53, 4.22, 1.59, 4.77, 0.0], [15.64, 1.05, 1.85, 3.87, 3.14, 0.95], [29.13, 1.58, 0.91, 4.73, 1.16, 1.28], [43.7, 2.0, 0.55, 5.03, 0.6, 1.41], [67.7, 2.55, 0.35, 5.36, 0.21, 1.49]], "hardest_pull_eV_per_Å": 4.95, "at_a_rise_of_Å": 0.71, "as_O_comes_clear": {"angle_from_the_normal_deg": 1, "kinetic_energy_of_its_sideways_motion_eV": 0.0, "kinetic_energy_of_the_slab_eV": 0.15, "largest_move_of_an_atom_of_the_slab_Å": 0.18}}, "least_energy_of_a_particle_that_could_give_the_kick": {"about": "By the kinematics of one elastic head-on collision, from the r²SCAN threshold. They hold only for one direct hit from behind the atom, as by an electron that has crossed a thin foil, and aren't thresholds for a plasma's ions.", "an_ion_eV": {"He": 8.83, "Ne": 5.73, "Ar": 6.92, "Kr": 10.5, "Xe": 14.6}, "an_electron_keV": 39.7}, "tests_of_the_method": {"The frozen removal energy in r²SCAN on a shifted 4×4 mesh": {"eV": 5.49, "difference_eV": 0.0, "difference_%": 0.1}}, "structure": {"about": "In Å, with atoms counted from 0.", "cell": [[9.343, 0.0, 0.0], [-4.671, 8.091, 0.0], [0.0, 0.0, 23.7]], "symbols": ["Ru", "Ru", "Ru", "Ru", "Ru", "Ru", "Ru", "Ru", "Ru", "Ru", "Ru", "Ru", "Ru", "Ru", "Ru", "Ru", "Ru", "Ru", "Ru", "Ru", "Ru", "Ru", "Ru", "Ru", "Ru", "Ru", "Ru", "Ru", "Ru", "Ru", "Ru", "Ru", "Ru", "Ru", "Ru", "Ru", "O", "O", "Ru", "Ru", "Ru", "Ru", "Ru", "Ru", "Ru", "Ru", "Ru", "Ru", "Ru", "Ru", "O", "Ru", "Ru", "Ru", "Ru", "Ru", "Ru", "Ru", "Ru", "Ru", "Ru", "Ru", "Ru", "O", "O", "O"], "positions": [[-1.557, 5.394, 2.0], [3.114, 0.0, 2.0], [0.779, 1.348, 2.0], [0.779, 4.045, 2.0], [0.779, 6.742, 2.0], [3.114, 2.697, 2.0], [3.114, 5.394, 2.0], [7.786, 0.0, 2.0], [5.45, 1.348, 2.0], [5.45, 4.045, 2.0], [-3.893, 6.742, 2.0], [-1.557, 2.697, 2.0], [-0.779, 4.045, 4.126], [-0.779, 6.742, 4.126], [1.557, 0.0, 4.126], [1.557, 2.697, 4.126], [1.557, 5.394, 4.126], [3.893, 1.348, 4.126], [3.893, 4.045, 4.126], [3.893, 6.742, 4.126], [6.228, 0.0, 4.126], [6.228, 2.697, 4.126], [-3.114, 5.394, 4.126], [-0.779, 1.348, 4.126], [-1.559, 5.386, 6.223], [3.111, -0.014, 6.263], [0.777, 1.341, 6.223], [0.775, 4.032, 6.263], [-0.763, 4.032, 8.386], [-0.781, 6.753, 8.414], [1.572, -0.014, 8.386], [1.555, 2.708, 8.414], [-1.592, 5.441, 10.481], [3.145, -0.053, 10.563], [0.744, 1.395, 10.481], [0.81, 3.993, 10.563], [-0.814, 4.113, 11.726], [1.522, 0.067, 11.726], [3.113, 2.69, 6.223], [7.782, -2.711, 6.263], [5.448, -1.356, 6.223], [5.446, 1.335, 6.263], [3.908, 1.335, 8.386], [3.89, 4.056, 8.414], [6.244, -2.711, 8.386], [6.226, 0.011, 8.414], [3.08, 2.743, 10.481], [7.816, -2.75, 10.563], [5.415, -1.302, 10.481], [5.481, 1.296, 10.563], [3.858, 1.416, 11.726], [7.784, -0.007, 6.223], [12.453, -5.408, 6.263], [10.12, -4.053, 6.223], [10.117, -1.362, 6.263], [8.579, -1.362, 8.386], [8.561, 1.359, 8.414], [10.915, -5.408, 8.386], [10.897, -2.686, 8.414], [7.751, 0.046, 10.481], [12.488, -5.447, 10.563], [10.087, -3.999, 10.481], [10.152, -1.401, 10.563], [8.529, -1.281, 11.726], [10.865, -5.327, 11.726], [1.522, 5.461, 11.726]], "held_atoms": [0, 1, 2, 3, 4, 5, 6, 7, 8, 9, 10, 11, 12, 13, 14, 15, 16, 17, 18, 19, 20, 21, 22, 23], "kicked_atoms": [36], "direction_of_the_kick": [0, 0, 1], "moves_of_over_0.2_Å_by_the_end_of_the_trial_at_5.819_eV": {"O 36": [0.02, -0.01, 2.61]}}, "run_times": ["r²SCAN relaxation in VASP (66 atoms): 2,824 s on 32 vCPUs (AMD EPYC).", "single point in VASP (r²SCAN), 7 runs (65 to 66 atoms): 696 to 3,191 s each on 32 vCPUs (AMD EPYC, Intel Xeon).", "single points of a free atom or molecule in VASP, in several spin states (r²SCAN) (1 atoms): 37 s on 16 vCPUs (AMD EPYC).", "a leg of a r²SCAN trajectory in VASP, 12 runs (66 atoms): 2,139 to 7,580 s each on 32 vCPUs (AMD EPYC, Intel Xeon).", "single points in VASP (r²SCAN, r²SCAN+rVV10, PBEsol, RPBE), 2 runs (65 to 66 atoms): 1,469 to 2,338 s each on 32 vCPUs (AMD EPYC).", "single points of a free atom or molecule in VASP, in several spin states (r²SCAN, r²SCAN+rVV10, PBEsol, RPBE) (1 atoms): 45 s on 16 vCPUs (AMD EPYC).", "r²SCAN single point in VASP, with Bader's charges by critic2 (66 atoms): 966 s on 32 vCPUs (AMD EPYC)."]}